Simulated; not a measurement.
{"formula": "CuSeF6", "space_group": "P-1", "property": "a calculation that gave no result", "of": {"calculation": "magnetocrystalline anisotropy", "settings": {"functional": "r2SCAN", "self-consistent": false}}, "method": {"name": "magnetocrystalline anisotropy, for the crystal as relaxed in r²SCAN+U (U = 3 eV on Cu)", "program": "dft"}, "notes": ["The remaining notes are on the crystal's structure and ground state.", "In our tests on five chlorides and bromides, the gap in r²SCAN with a U was up to 1.5 eV too narrow. We have tested no fluoride, whose gap may be several eV too narrow.", "r²SCAN+U can choose the wrong magnetic order, or give one to a crystal that really has none.", "With a U, an order of the d orbitals can distort a crystal far more than it really does."], "structure": {"cell": {"a": 4.999, "b": 5.086, "c": 5.373, "alpha": 91.81, "beta": 115.72, "gamma": 119.2}, "sites": [["Cu", "1a", 0, 0, 0], ["Se", "1g", 0, 0.5, 0.5], ["F", "2i", 0.1316, 0.8869, 0.7522], ["F", "2i", 0.1397, 0.7403, 0.2603], ["F", "2i", 0.4794, 0.6082, 0.7418]], "relaxed_in": "r²SCAN+U (U = 3 eV on Cu)", "starting_structure": "a calculated one from the Alexandria database"}, "ground_state": {"method": "r²SCAN+U", "program": "dft", "energy_above_hull_meV_per_atom": 143, "magnetic_order": "antiferromagnetic"}, "notes_on_the_results": {"notes": ["The anisotropy is not settled, since second variation couldn't be solved, and self-consistent runs alone aren't made for an order of so low a symmetry. The finest k-mesh has 80 points, with a smearing of 0.05 eV.", "The remaining notes are on the crystal's structure and ground state.", "The crystal's relaxation began in space group R-3 with 8 atoms in the primitive cell, and didn't keep that symmetry."]}, "run_times": {"this_calculation": ["r²SCAN single point with force-theorem magnetic anisotropy, stopped by an error (16 atoms, 60 k-points, spin-polarised): 30 s on 16 vCPUs (AMD EPYC).", "r²SCAN single point, 2 runs (16 atoms, spin-polarised): 13 s (60 k-points) and 14 s (80 k-points) on 16 vCPUs (AMD EPYC).", "pymatgen, Ewald sums of magnetic dipoles: 1 s on 4 vCPUs (Intel Xeon).", "Together these used 15 vCPU-minutes."]}}